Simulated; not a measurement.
{"formula": "Pt3AuB", "space_group": "C2/m", "property": "orbital make-up of the electronic states", "method": {"name": "r²SCAN, with Löwdin's projections of the states", "program": "our DFT code", "known_error": "In our tests on 61 crystals, our DFT code and VASP agreed within 0.05 eV on a centre and 1 point on a share nine times in ten, but another choice of orbitals often changes a share by 10 to 60% of itself, and typically moves a centre by 0.1 eV, or by 0.3 for an early metal's d and 0.7 for a metal's p."}, "notes": ["Our DFT code projects the states on free atoms' orbitals, made orthogonal by Löwdin's method, and our own script averages over energy, so counts and shares are approximate.", "A shell's centre is the mean energy of the middle 80% of its filled states, over all its element's atoms, and its marks are the means around their 10% and 90% points. Its count includes its share of the bonds, so a formally empty shell has one too.", "Energies are from the Fermi level, and states are counted down to −12 eV, or −17 for B 2p. A shell may have gaps between its marks, so its centre is a mean and needn't be a level. Weight in a distant band can pull a mark far out, and the centre too.", "Densities of states are of both spins, and are converged to about 5%, except beside narrow peaks and in dips. Those at the Fermi level are averaged over about 0.1 eV, so beside a steep edge they take in its tail.", "The rest of the states lies in shells that aren't named, such as most elements' outer s, or in no orbital, as between the atoms. Most metals' empty p shells aren't projected on, so their neighbours' counts and shares take in part of that weight.", "These states are calculated without spin–orbit coupling, which would split Au 5d and Pt 5d."], "values": {"filled_shells": {"Pt 5d": {"electrons_per_atom": 8.9, "centre_eV": -3.55, "lower_mark_eV": -6.4, "upper_mark_eV": -1.0}, "Au 5d": {"electrons_per_atom": 9.7, "centre_eV": -3.96, "lower_mark_eV": -5.9, "upper_mark_eV": -1.6}, "B 2p": {"electrons_per_atom": 2.4, "centre_eV": -5.56, "lower_mark_eV": -7.7, "upper_mark_eV": -1.9}}, "states_at_the_fermi_level_per_eV_per_atom": 0.3, "mean_states_per_eV_per_atom_in_ranges_from_the_fermi_level": {"−1.5 to 0 eV": 0.87, "−0.3 to 0 eV": 0.39, "0 to 0.3 eV": 0.28, "0 to 1.5 eV": 0.29}, "shares_at_the_fermi_level_percent": {"Pt 5d": 59, "B 2p": 10, "Au 5d": 8, "the rest": 23}, "states_at_the_fermi_level_per_eV_per_atom_of_its_element": {"Pt 5d": 0.29, "Au 5d": 0.12, "B 2p": 0.15}}, "structure": {"cell": {"a": 9.714, "b": 5.66, "c": 5.535, "beta": 107.2}, "sites": [["Pt", "4i", 0.0447, 0, 0.268], ["Pt", "8j", 0.2059, 0.2472, 0.7311], ["Au", "4i", 0.456, 0, 0.7331], ["B", "4i", 0.1687, 0, 0.0013]], "relaxed_in": "r²SCAN", "starting_structure": "a calculated one from the Alexandria database"}, "ground_state": {"method": "r²SCAN", "program": "our DFT code", "energy_above_hull_meV_per_atom": 0, "magnetic_order": "none"}, "notes_on_the_results": {"notes": ["Within 1.5 eV of the Fermi level the density of states, per eV and atom and averaged over about 0.1 eV, is highest (1.36) at −1.30 eV. Within 1.5 eV of the Fermi level it is lowest (0.27) at +0.65 eV."]}, "run_times": {"this_property": ["Our DFT code, r²SCAN single point with density of states (10 atoms, 448 k-points, 2,548-point k-mesh for the density of states): 43 s on 16 vCPUs (AMD EPYC)."]}}